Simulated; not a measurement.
{"formula": "BaCuPuTe3", "space_group": "Cmcm", "property": "relaxed structure and formation energy", "method": {"name": "r²SCAN+rVV10", "program": "dft", "known_error": "On compounds of Pa to Cm in our tests, with or without rVV10, it missed over 50 measured formation enthalpies by 0.07 to 0.08 eV per atom and 147 volumes by 2.2% on average."}, "notes": ["A learned potential took the relaxation's first steps, and DFT finished it. No distortion of lower symmetry was looked for, except any that an order of spins or orbitals brings, so the crystal may be unstable against one.", "The hull is built from a list of measured and predicted phases of these elements, in the same method. Most of those were relaxed by a learned potential and then loosely by DFT, which in a few left the potential's cell as it was.", "In our tests the cohesive energies of 22 transition metals missed by 0.4 eV per atom on average, and a compound carries its elements' errors in proportion.", "In our tests the cohesive energies of Th to Cm missed by up to 1 eV per atom.", "The density takes Pu's mass number as 244.", "A label such as Te1 counts that element's sites, in the structure's order.", "The formation energy is relative to bcc Ba, fcc Cu, distorted δ-Pu (not its usual form, antiferromagnetic in r²SCAN+rVV10, unlike the real metal) and trigonal Te.", "Our list of phases has no other structure of this formula, so none was compared.", "A partly filled 5f shell has several states in r²SCAN, and a calculation can end in one that is up to 0.1 eV per atom above the lowest, with another gap and another ranking of the magnetic orders.", "The moments on plutonium are the spins alone, without the orbital moment, which opposes the spin and is usually as large or larger. The real moments on plutonium, and their order, may be quite different, or they may vanish. With five 5f electrons plutonium's real moment is about 1 μB at most, and with six it is zero, so a larger spin here doesn't mean a larger real moment.", "Plutonium has no stable isotope, so this crystal is radioactive.", "r²SCAN+rVV10 can choose the wrong magnetic order, or give one to a crystal that really has none."], "caution": "Some of these results are doubtful; see the notes after them.", "structure": {"cell": {"a": 4.452, "b": 14.832, "c": 11.542}, "sites": [["Ba", "4c", 0, 0.2517, 0.25], ["Cu", "4c", 0, 0.534, 0.25], ["Pu", "4a", 0, 0, 0], ["Te", "4c", 0, 0.9303, 0.25], ["Te", "8f", 0, 0.3611, 0.5658]], "relaxed_in": "r²SCAN+rVV10", "before_relaxation": {"source": "a calculated one from the Alexandria database", "space_group": "Cmcm", "cell": {"a": 4.491, "b": 14.945, "c": 11.581}, "sites": [["Ba", "4c", 0, 0.2509, 0.25], ["Cu", "4c", 0, 0.5331, 0.25], ["Pu", "4a", 0, 0, 0], ["Te", "4c", 0, 0.9316, 0.25], ["Te", "8f", 0, 0.3628, 0.5647]]}}, "values": {"formation_energy_eV_per_atom": -1.354, "energy_above_hull_meV_per_atom": 0, "cohesive_energy_eV_per_atom": 4.28, "band_gap_eV": 0.3, "gap_is_direct": false, "least_direct_gap_eV": 0.54, "density_g_per_cm3": 7.21, "volume_Å3_per_atom": 31.76, "magnetic_order": "antiferromagnetic", "kind_of_order_is_decided_in_this_method": true, "net_moment_μB_per_formula_unit": 0.0, "dimensions_of_bonding": 3, "is_polar": false, "nearest_neighbours_Å": {"Cu–Te": 2.63, "Pu–Te": 3.07, "Ba–Te": 3.46}, "neighbours": {"Ba": "8 Te (2 at 3.46, 4 at 3.50 and 2 at 3.99 Å) and 2 Cu at 3.92 Å [1 more Te at 4.77 Å]", "Cu": "4 Te (2 at 2.63 and 2 at 2.71 Å) [CuTe₄ tetrahedron]", "Pu": "6 Te (2 at 3.07 and 4 at 3.13 Å) [PuTe₆ octahedron]", "Te1": "2 Cu at 2.71 Å (111° apart), 2 Pu at 3.07 Å and 2 Ba at 3.46 Å", "Te2": "1 Cu at 2.63 Å, 2 Pu at 3.13 Å and 3 Ba (2 at 3.50 and 1 at 3.99 Å)"}, "shortest_distances_of_other_pairs_Å": {"Cu–Pu": 3.68}, "lowest_mixture_of_other_formulas": [{"formula": "PuTe2", "space_group": "P4/nmm", "share_of_atoms": 0.5, "formation_energy_eV_per_atom": -1.239, "structure_is_from": "the Materials Project"}, {"formula": "BaTe", "space_group": "Fm-3m", "share_of_atoms": 0.333, "formation_energy_eV_per_atom": -2.114, "structure_is_from": "the Materials Project"}, {"formula": "Cu", "share_of_atoms": 0.167}], "energy_above_that_mixture_meV_per_atom": -30}, "notes_on_the_results": {"notes": ["Through its 8 Te, Ba shares faces with 2 Ba, edges with 4 Ba, 3 Cu and 6 Pu, and corners with 4 Cu and 4 Pu. Through its 4 Te, Cu shares edges with 3 Ba and 4 Pu, and corners with 4 Ba and 2 Cu (Cu–Te–Cu 111°). Through its 6 Te, Pu shares edges with 6 Ba, 4 Cu and 2 Pu, and corners with 4 Ba and 2 Pu (Pu–Te–Pu 141°).", "The relaxed crystal is itself among the listed phases, one from Alexandria.", "Its gap is called direct or indirect in the zone of the magnetic cell, which is twice as large as the crystal's primitive cell and folds its bands. Spin–orbit coupling, which is left out, splits the 5f bands of plutonium, and may change the band gap markedly.", "Its bands and formation energy have no values with spin–orbit coupling, since the further runs for that didn't find the crystal's gap again, even without the coupling. In r²SCAN+rVV10 their gaps are 0.18 eV with it and 0.18 eV without it, on their own k-mesh.", "In r²SCAN+rVV10, a gap as narrow as this crystal's is often half the real one, or less."]}, "run_times": {"relaxation_and_ground_state": ["The learned potential PET-OMat, first guess at the structure, which DFT may not use (12 atoms): 11 s on 4 vCPUs (AMD EPYC).", "r²SCAN+rVV10 single point (12 atoms, 24 k-points, spin-polarised): 11 min on 4 vCPUs (Intel Xeon).", "r²SCAN+rVV10 single point, 12 runs (spin-polarised): from 2.5 min to 11 min (both of those: 24 atoms, 48 k-points, light settings) on 16 vCPUs, summing to 64 min.", "r²SCAN+rVV10 relaxation, 4 runs (spin-polarised): from 4.7 min (12 atoms, 81 k-points, 5 steps) to 22 min (24 atoms, 32 k-points, 6 steps) on 16 vCPUs (Intel Xeon), summing to 59 min.", "r²SCAN+rVV10 single point with band energies, 3 runs (24 atoms, spin-polarised): from 6.4 min (60 k-points, bands at 24 k-points) to 14 min (20 k-points, bands at 12 k-points) on 16 vCPUs (Intel Xeon), summing to 28 min.", "r²SCAN+rVV10+SOC single point with band energies, with its SCF unconverged (24 atoms, 20 k-points, bands at 12 k-points): 44 min on 16 vCPUs (Intel Xeon).", "r²SCAN+rVV10+SOC single point with band energies (24 atoms, 20 k-points, bands at 12 k-points): 36 min on 16 vCPUs (Intel Xeon).", "Together these used 62 vCPU-hours."]}}